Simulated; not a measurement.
{"formula": "KSbO3", "space_group": "R-3", "property": "Mössbauer parameters", "of": {"nucleus": "121Sb"}, "method": {"name": "r²SCAN", "program": "dft", "known_error": "In our tests its isomer shifts missed 16 measured ones by 0.5 mm/s on average, and its quadrupole couplings missed 83 measured ones of various elements, three of them Sb's, by 10% in the median."}, "notes": ["The parameters are for atoms at rest. Velocities are for the γ ray of 37.13 keV. The coupling is eQVzz, for the ground level's tabulated quadrupole moment Q of −543 mb (Stone, IAEA, INDC(NDS)-0833, 2021).", "The isomer shift is against InSb, from the density at the nucleus by a straight line that is fitted to the measured shifts of 16 sites. In our tests that line put InSb itself at +0.47 mm/s, and not at zero. How well it ranks similar crystals hasn't been tested.", "Spin–orbit coupling is left out, which can move the gradients at and beside Sb. In our tests it moved some heavy elements' by next to nothing, and Bi's in Bi₂Se₃ by over half.", "The remaining notes are on the crystal's structure and ground state.", "A real form can lie above another if it is made at high pressure or temperature. DFT can also misrank two forms, as r²SCAN puts rutile above anatase, and hcp Co above bcc.", "The gap in r²SCAN is typically 20 to 30% too narrow, by our tests."], "caution": "The crystal's structure or ground state is in some doubt; see the notes after the results.", "structure": {"cell": {"a": 5.397, "c": 18.313}, "sites": [["K", "6c", 0, 0, 0.1416], ["Sb", "6c", 0, 0, 0.336], ["O", "18f", 0.0049, 0.4, 0.9379]], "relaxed_in": "r²SCAN", "starting_structure": "a calculated one from the Materials Project"}, "values": {"sites": {"Sb": {"isomer_shift_mm_per_s": 7.73, "quadrupole_coupling_mm_per_s": -0.91, "Vzz_1e21_V_per_m2": 2.07, "asymmetry": 0, "Vzz_axis": "along c"}}}, "ground_state": {"method": "r²SCAN", "program": "dft", "energy_above_hull_meV_per_atom": 6, "magnetic_order": "none"}, "notes_on_the_results": {"notes": ["By Löwdin's projections, Sb's valence shell holds 1.01 s and 1.78 p electrons, of which the p orbital along the axis of Vzz holds 0.59 electrons, and the two across it 0.59 each on average. These counts move charge from anions to cations, so they compare only between sites with like neighbours, and to about 0.03 electron. In our tests an imbalance of under 0.2 electron followed the gradient poorly. In a few test crystals an s electron was worth about −19 mm/s of shift, and a p electron +1.", "The remaining notes are on the crystal's structure and ground state.", "The crystal lies 6 meV per atom above another structure of this formula, a measured one (COD 1011292) in space group Pn-3."]}, "run_times": {"this_property": ["r²SCAN single point with electric field gradients (10 atoms, 245 k-points): 6 s on 4 vCPUs (AMD EPYC).", "r²SCAN single point (10 atoms, 245 k-points): 7 s on 4 vCPUs (AMD EPYC).", "Together these used 52 vCPU-seconds."]}}